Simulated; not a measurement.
{"formula": "TlSO2Cl", "space_group": "P2_1", "property": "refractive index and optical absorption", "method": {"name": "r²SCAN+rVV10 by independent particles, moved to HSE06's gap, without excitons, local fields, phonons or spin–orbit coupling", "program": "dft", "known_error": "In our tests on 54 crystals with direct gaps over 1.2 eV, it missed the refractive index measured below the gap by 3% on average, while Abbe numbers were about a quarter too high, and absorption near the edge was often only half the measured."}, "notes": ["Local fields, which are strong in a molecule or a molecular ion, would lower the index most along its bonds, and can halve the birefringence. If p, d or f levels of Tl form a band edge, spin–orbit coupling mixes them, which can brighten a weak or forbidden transition, though not one that parity forbids.", "The onsets share the error of HSE06's gap. In our tests on 150 semiconductors to which it gave 1 to 4 eV, HSE06 missed the measured gap by 0.3 eV on average, and was up to about 1 eV too narrow in ionic ones.", "In our tests on five halides of Tl or Pb, HSE06's gap with the coupling was 0.4 to 1.0 eV narrower than the measured one.", "Coordinates of k are in the reciprocal axes of the conventional cell.", "The remaining notes are on the crystal's structure and ground state.", "The gap in r²SCAN+rVV10 is typically 20 to 30% too narrow, by our tests."], "caution": "Some of these results are doubtful; see the notes after them.", "structure": {"cell": {"a": 5.057, "b": 6.626, "c": 7.584, "beta": 115.39}, "sites": [["Tl", "2a", 0.1201, 0, 0.2754], ["S", "2a", 0.3993, 0.0801, 0.8755], ["Cl", "2a", 0.3485, 0.7716, 0.6584], ["O", "2a", 0.1179, 0.0677, 0.8853], ["O", "2a", 0.4152, 0.2431, 0.7512]], "relaxed_in": "r²SCAN+rVV10", "starting_structure": "a calculated one, made by putting other elements into a structure from the Materials Project or the Crystallography Open Database and relaxing it with the learned potential PET-OMat"}, "values": {"refractive_index_at_long_wavelengths": 1.92, "electronic_permittivity": 3.67, "refractive_index_at_589_nm": 1.99, "refractive_index_at_589_nm_by_polarisation": {"at 37° from a": 1.87, "at 11° from c": 2.04, "along b": 2.06}, "birefringence_at_long_wavelengths": 0.153, "birefringence_at_589_nm": 0.185, "abbe_number": 15, "onset_of_direct_absorption_at_1_per_μm_eV": 3.58, "onset_above_band_gap_eV": 0.08, "onset_of_direct_absorption_at_10_per_μm_eV": 3.65, "direct_absorption_at_589_nm_per_μm": 0, "efficiency_of_an_ideal_solar_cell_0.5_μm_thick_by_direct_absorption_percent": 0.9}, "ground_state": {"method": "r²SCAN+rVV10", "program": "dft", "energy_above_hull_meV_per_atom": 71, "magnetic_order": "none"}, "notes_on_the_results": {"notes": ["Every transition is moved up by 0.76 eV, which makes the least direct gap 3.58 eV, as in HSE06. The band gap in HSE06 is 3.49 eV, and without phonons nothing is absorbed between the two.", "The transition across r²SCAN+rVV10's least direct gap, at a point near k = (0.4, 0, −0.31), is weak: its Kane energy 2|p|²/m is 0.55 eV, as a mean over polarisations. The first transition at that point whose mean Kane energy is 1 eV or more lies 2.90 eV higher. But absorption is strong just above that gap, so the transition across the least direct gap doesn't describe the edge.", "The polarisations' onsets lie close together: their spread, from where one reaches 1 per μm to where all do, is 0.01 eV.", "Up to 11 eV, the mean ε₂, smoothed by 0.1 eV, has peaks of 3.7 at 4.5 eV, 1.2 at 5.3 eV, 4.7 at 6.5 eV and 5.9 at 7.5 eV.", "Spin–orbit coupling, which is left out, narrows the least direct gap by 0.08 eV, and may move the onsets by as much.", "The remaining notes are on the crystal's structure and ground state.", "The crystal's relaxation moved far from the starting structure."]}, "run_times": {"this_property": ["HSE06 single point with band energies (10 atoms, 40 k-points, bands at 6 k-points): 12 s on 16 vCPUs (AMD EPYC).", "r²SCAN+rVV10 single point with independent-particle optics (10 atoms, 72 k-points, 36-point k-mesh for the optics, 82 bands, k·p interpolation between the k-points): 37 s on 4 vCPUs (AMD EPYC).", "r²SCAN+rVV10 single point with independent-particle optics (10 atoms, 72 k-points, 1 k-point for the optics, 20 empty bands): 32 s on 4 vCPUs (AMD EPYC).", "Together these used 7.8 vCPU-minutes."]}}